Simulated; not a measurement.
{"formula": "Ti3Ni2Pd3", "space_group": "Immm", "property": "electric field gradients and quadrupole couplings", "method": {"name": "r²SCAN", "program": "our DFT code", "known_error": "In our tests on 74 crystals, none a known magnet or with a U, 83 quadrupole couplings lay typically 10% from the measured ones, but small ones can be far off, and in four salts with nearly degenerate d orbitals Fe's Mössbauer splittings were mostly 1.6 to 3 times too large."}, "notes": ["The gradients are for atoms at rest. Vzz is the tensor's principal value of largest size. A coupling is the size of eQVzz/h, for the isotope's tabulated quadrupole moment Q (Stone, IAEA, INDC(NDS)-0833, 2021). A site's number counts its element's sites in the structure's order.", "The gradient at Ni is less sure than the known error says. In our repeats of gradients over 0.3 × 10²¹ V/m² that passed our other checks, our DFT code's and VASP's sizes differed by over a quarter at 17 of 48 sites of Ni and 12 of 44 of Ir, against 4% of all others.", "The gradients are those of the magnetic state, whose order, uneven filling of the orbitals or slight distortion can give a site a gradient or an asymmetry that the structure's symmetry forbids. Where it makes a site's atoms differ, the largest is given. An NQR line leaves out the hyperfine field of that order, which would split it.", "The remaining notes are on the crystal's structure and ground state.", "r²SCAN can give a metal moments that are too large, or that the real one lacks, and can choose the wrong order."], "caution": "Some of these results are doubtful; see the notes after them.", "values": {"sites": {"Ti1": {"Vzz_1e21_V_per_m2": 1.16, "asymmetry": 0.08, "Vzz_axis": "along a", "isotope": "49Ti", "quadrupole_coupling_size_MHz": 6.92, "highest_NQR_line_MHz": 1.48}, "Ti2": {"Vzz_1e21_V_per_m2": 0.33, "asymmetry": 0.05, "Vzz_axis": "along b", "isotope": "49Ti", "quadrupole_coupling_size_MHz": 1.99, "highest_NQR_line_MHz": 0.426}, "Ni": {"Vzz_1e21_V_per_m2": -2.17, "asymmetry": 0.69, "isotope": "61Ni", "quadrupole_coupling_size_MHz": 8.48, "highest_NQR_line_MHz": 4.57}, "Pd1": {"Vzz_1e21_V_per_m2": -6.64, "asymmetry": 0.61, "isotope": "105Pd", "quadrupole_coupling_size_MHz": 106, "highest_NQR_line_MHz": 29.9}, "Pd2": {"Vzz_1e21_V_per_m2": -7.94, "asymmetry": 0.89, "isotope": "105Pd", "quadrupole_coupling_size_MHz": 127, "highest_NQR_line_MHz": 34.1}}}, "structure": {"cell": {"a": 3.689, "b": 3.871, "c": 15.767}, "sites": [["Ti", "2a", 0, 0, 0], ["Ti", "4j", 0.5, 0, 0.3569], ["Ni", "4i", 0, 0, 0.2509], ["Pd", "2c", 0.5, 0.5, 0], ["Pd", "4j", 0.5, 0, 0.1288]], "relaxed_in": "r²SCAN", "starting_structure": "a calculated one from the Alexandria database"}, "ground_state": {"method": "r²SCAN", "program": "our DFT code", "energy_above_hull_meV_per_atom": 61, "magnetic_order": "antiferromagnetic", "kind_of_order_is_decided_in_this_method": false}, "notes_on_the_results": {"notes": ["At Ti2, a coarser mesh of k-points changes the gradient by 7%.", "The gradient at Pd1 and Pd2 is what is left of large parts that cancel. In our repeats of gradients over 0.3 × 10²¹ V/m² that passed our other checks, our DFT code's and VASP's sizes differed by over a quarter at 3 of 36 sites of Pd and 12 of 55 of Pt.", "At Ni, Pd1 and Pd2, a coarser mesh of k-points may change the gradient by up to a quarter, or by 0.04 × 10²¹ V/m² where it is small.", "Where the asymmetry is near 1, Vzz's sign and axis say little.", "The remaining notes are on the crystal's structure and ground state.", "The magnetic order is undecided, since the lowest states are too close to rank with confidence."]}, "run_times": {"this_property": ["Our DFT code, r²SCAN single point with electric field gradients, 2 runs (16 atoms, spin-polarised): 59 s (450 k-points) and 1.7 min (972 k-points) on 16 vCPUs (AMD EPYC)."]}}